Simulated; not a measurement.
{"formula": "KAc2IrO6(O2)", "space_group": "P2/m", "property": "magnetic ground state among collinear orders", "method": {"name": "r²SCAN", "program": "The DFT code, and the DFT code for spin–orbit coupling, in r²SCAN's locally collinear form", "known_error": "On oxides and halides that come out as metals without a U in our tests, it told rightly whether a magnet has a net moment or is an antiferromagnet in 25 of 44, and gave moments to 32 of 38 that have no magnetic order."}, "notes": ["The moments are spins alone, and a site's is that within a sphere whose radius is about 0.4 of its atom's shortest bond. That holds only a third to three quarters of a 4d or 5d ion's spin.", "A label such as O1 counts that element's sites, in the structure's order.", "The values with spin–orbit coupling rest on a further run, with no atom moved and the spins started along c. All the others leave it out.", "Without a U, r²SCAN can turn an insulating oxide or halide with moments into a metal.", "The magnetic orders were compared without spin–orbit coupling, which is strong on Ir, and can change which is lowest.", "r²SCAN can give a metal moments that are too large, or that the real one lacks, and can choose the wrong order."], "caution": "Some of these results are doubtful; see the notes after them.", "values": {"magnetic_order": "antiferromagnetic", "kind_of_order_is_decided_in_this_method": false, "net_moment_μB_per_formula_unit": 0.0, "site_moments_μB": {"Ir": [0.72, -0.72], "O1": [0.19, -0.19], "O3": [0.1, -0.1]}, "with_spin_orbit": {"sizes_of_spin_moments_μB": {"Ir": 0.66, "O": {"from": 0.0, "to": 0.19}}}, "without_it_on_the_same_k_points": {"sizes_of_spin_moments_μB": {"Ir": 0.73, "O": {"from": 0.0, "to": 0.19}}}, "list_of_orders": [{"order": "the ground state's order (spins opposed in none of the Ir–Ir pairs at 4.45 Å, none at 5.37 Å and all at 7.63 Å)", "energy_meV_per_magnetic_atom": -0.3}, {"order": "parallel spins", "energy_meV_per_magnetic_atom": 0}, {"order": "spins opposed in all of the Ir–Ir pairs at 4.45 Å, none at 5.37 Å and none at 7.63 Å", "energy_meV_per_magnetic_atom": 9.0}, {"order": "spins opposed in none of the Ir–Ir pairs at 4.45 Å, all at 5.37 Å and all at 7.63 Å", "energy_meV_per_magnetic_atom": 9.6}]}, "structure": {"cell": {"a": 4.446, "b": 5.372, "c": 7.631, "beta": 105.95}, "sites": [["K", "1a", 0, 0, 0], ["Ac", "2n", 0.3789, 0.5, 0.7126], ["Ir", "1c", 0, 0, 0.5], ["O", "2m", 0.3354, 0, 0.7201], ["O", "2n", 0.1622, 0.5, 0.9958], ["O", "4o", 0.1869, 0.2578, 0.3959]], "relaxed_in": "r²SCAN", "starting_structure": "a calculated one from the Alexandria database"}, "ground_state": {"method": "r²SCAN", "program": "The DFT code, and the DFT code for spin–orbit coupling, in r²SCAN's locally collinear form", "energy_above_hull_meV_per_atom": 67}, "notes_on_the_results": {"notes": ["By their coarse meshes of k-points, the list's energies can be several meV off.", "The magnetic order is undecided, since the lowest states are too close to rank with confidence. One of them has a net moment of 2.0 μB per formula unit, and the values are for another. Spins are parallel out to 6.97 Å, and opposed in all of the Ir–Ir pairs at 7.63 Å and in all at 7.70 Å. The spins form alternating (001) layers, 7.3 Å apart.", "This is the lowest state found from ten collinear starts. The list's distances and energies, per Ir, are from rougher runs with fewer k-points, on the structure relaxed from parallel spins. With the full k-points, and relaxed only where that promised a gain, this state lies 0.4 meV per Ir below parallel spins. Relaxing this order promised next to no gain, so its structure is the one to which the parallel start relaxed. The list leaves out further states, from +12.0 up.", "Spin–orbit coupling takes the ground state's density of states at the Fermi level from 0.26 to 0.21 per eV per atom. The states vary steeply with energy near the Fermi level, so their average can be far from the density at that level itself.", "The spins' common axis was held where it started, and another may be lower in energy.", "With spin–orbit coupling, Ir's spin density can point many ways within each atom, and r²SCAN has no unique form for that. The run with it takes the locally collinear form, which follows the spin's direction at each point. The gap and Ir's spin can depend strongly on that choice, and on the code. The projected form, which is the DFT code's default and takes only the spin along one axis, tends to give narrower gaps, and the multicollinear form wider ones. None is known to be the most accurate.", "The integral of the spin density's size, whatever its direction, is 1.93 μB per formula unit with the coupling and 2.06 without it."]}}